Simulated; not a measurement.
{"formula": "Rb2SmHoSe4", "space_group": "P2/m", "property": "refractive index and optical absorption", "method": {"name": "r²SCAN+rVV10 by independent particles, moved to HSE06's gap, without excitons, local fields, phonons or spin–orbit coupling", "program": "our DFT code", "known_error": "We have no test with 4f electrons held in the core, and in our tests on 54 other crystals with direct gaps over 1.2 eV, it missed the refractive index measured below the gap by 3% on average."}, "notes": ["The 4f electrons of Sm and Ho are held in the core, so every transition from or to them is missing, and the real crystal can absorb light below these onsets.", "The onsets share the error of HSE06's gap. In our tests on six semiconductors with 4f electrons in the core, HSE06's gap was narrower than the measured one, mostly an edge of absorption, by 0.35 eV on average and by up to 0.6.", "The remaining notes are on the crystal's structure and ground state.", "Sm and Ho are calculated as trivalent, with their 4f electrons held in the core, so those moments and levels are left out. Their PAW files are pslibrary's, regenerated with an added f projector that was set by agreement with VASP.", "Sm's empty 4f level may really lie below the conduction band, and narrow the gap.", "The gap in r²SCAN+rVV10 is usually too narrow, unless a real 4f level lies inside it."], "values": {"refractive_index_at_long_wavelengths": 2.28, "electronic_permittivity": 5.18, "refractive_index_at_589_nm": 2.43, "refractive_index_at_589_nm_by_polarisation": {"perpendicular to the ab plane": 2.32, "along b": 2.48, "along a": 2.48}, "birefringence_at_long_wavelengths": 0.114, "birefringence_at_589_nm": 0.159, "abbe_number": null, "onset_of_direct_absorption_at_1_per_μm_eV": 3.33, "onset_above_band_gap_eV": 0.67, "onset_of_direct_absorption_at_10_per_μm_eV": 3.46, "direct_absorption_at_589_nm_per_μm": 0, "efficiency_of_an_ideal_solar_cell_0.5_μm_thick_by_direct_absorption_percent": 2.2}, "structure": {"cell": {"a": 7.316, "b": 4.223, "c": 8.267, "beta": 107.14}, "sites": [["Rb", "1a", 0, 0, 0], ["Rb", "1e", 0.5, 0.5, 0], ["Sm", "1f", 0, 0.5, 0.5], ["Ho", "1g", 0.5, 0, 0.5], ["Se", "2m", 0.2391, 0, 0.7], ["Se", "2n", 0.273, 0.5, 0.3025]], "relaxed_in": "r²SCAN+rVV10", "starting_structure": "a calculated one from the Alexandria database"}, "ground_state": {"method": "r²SCAN+rVV10", "program": "our DFT code", "energy_above_hull_meV_per_atom": 3, "magnetic_order_without_4f_moments": "none"}, "notes_on_the_results": {"notes": ["Every transition is moved up by 0.48 eV, which makes the least direct gap 2.67 eV, as in HSE06. That is also its band gap, to within 0.02 eV.", "The transition across r²SCAN+rVV10's least direct gap, at Γ, is weak: its Kane energy 2|p|²/m is 0.03 eV, as a mean over polarisations. That is summed over the 2 transitions within about 0.03 eV of the lowest. The first transition at that point whose mean Kane energy is 1 eV or more lies 0.75 eV higher.", "Direct absorption that is under 1 per μm, but can still matter in a thick piece, begins at the least direct gap of 2.67 eV.", "Some polarisation reaches 1 per μm at 3.30 eV, and at 3.39 eV all of them do, a spread of 0.09 eV. The first polarisation lies along b and the last nearly perpendicular to the ab plane, 90° apart.", "Up to 10 eV, the mean ε₂, smoothed by 0.1 eV, has peaks of 8.3 at 4.0 eV and 7.8 at 6.6 eV.", "The mean index rises by 0.1365 from 656 to 486 nm, for an Abbe number of 10.5, which doesn't count, since the crystal absorbs at or near those wavelengths.", "Sunlight (AM1.5G) offers 4.4 mA/cm² above the band gap of 2.66 eV, of which a film 500 nm thick on a mirror, with no reflection at its front, absorbs 1.0. With only the radiative loss of a perfect absorber with that gap, a film's efficiency would be 2.2%."]}, "run_times": {"this_property": ["Our DFT code, HSE06 single point with band energies (8 atoms, 48 k-points, bands at 3 k-points): 2.6 min on 16 vCPUs (Intel Xeon).", "Our DFT code, r²SCAN+rVV10 single point with independent-particle optics (8 atoms, 72 k-points, 36-point k-mesh for the optics, 106 bands, k·p interpolation between the k-points): 60 s on 4 vCPUs (Intel Xeon).", "Our DFT code, r²SCAN+rVV10 single point with independent-particle optics (8 atoms, 72 k-points, 1 k-point for the optics, 26 empty bands): 33 s on 4 vCPUs (Intel Xeon).", "Together these used 48 vCPU-minutes."]}}